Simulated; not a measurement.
{"formula": "AcI2F", "space_group": "R3m", "property": "Bader charges", "method": {"name": "r²SCAN+rVV10, with Bader's analysis of the density", "program": "our DFT code", "known_error": "In our tests on over 100 crystals, our DFT code's and VASP's mean charges of an element differed by 0.01 e in the median, and by about 0.3 e at most, in perchlorates, where our DFT code's match a calculation with all the electrons."}, "notes": ["A Bader charge is not an oxidation state: in a salt it's usually smaller, and in an alloy it also counts how the atoms share the space.", "Our own script averages the atoms' charges, and gives any maximum of the density on a bond between two like atoms of a non-metal or metalloid to those atoms.", "The values leave out spin–orbit coupling.", "The remaining notes are on the crystal's structure and ground state.", "The gap of a halide in r²SCAN+rVV10 is typically 25 to 35% too narrow, by our tests.", "With spin–orbit coupling a gap in r²SCAN+rVV10 is usually too narrow, so it needn't be nearer the real one than the gap without."], "values": {"mean_charges_e": {"Ac": 2.2, "I": -0.67, "F": -0.86}, "mean_basin_volumes_Å3": {"Ac": 23.3, "I": 48.5, "F": 13.2}}, "structure": {"cell": {"a": 4.422, "c": 23.801}, "sites": [["Ac", "3a", 0, 0, 0], ["I", "3a", 0, 0, 0.238], ["I", "3a", 0, 0, 0.4287], ["F", "3a", 0, 0, 0.6667]], "relaxed_in": "r²SCAN+rVV10", "starting_structure": "a calculated one from the Alexandria database"}, "ground_state": {"method": "r²SCAN+rVV10", "program": "our DFT code", "energy_above_hull_meV_per_atom": 0, "magnetic_order": "none"}, "notes_on_the_results": {"notes": ["The remaining notes are on the crystal's structure and ground state.", "The crystal's relaxation began in space group Cm with 4 atoms in the primitive cell, and ended within 0.03 Å of the higher symmetry of space group R3m."]}, "run_times": {"this_property": ["Our DFT code, r²SCAN+rVV10 single point with Bader charges (4 atoms, 288 k-points): 26 s on 4 vCPUs (AMD EPYC)."]}}